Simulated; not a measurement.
{"formula": "LaY", "space_group": "P6_3/mmc", "property": "magnetic ground state among collinear orders", "method": {"name": "r²SCAN", "program": "dft", "known_error": "On metals with no moment on V to Ni or in an f shell in our tests, it told rightly whether a magnet has a net moment or is an antiferromagnet in 4 of 7, gave moments to 7 of 18 that have no magnetic order, and made weak magnets' moments several times too large. Its competing phases and elements may have used any of our builds. Put on one zero, their energies agreed within 0.13 meV per atom in nine of ten, but about one magnetic run in fifty ended in another state."}, "notes": ["The moments are spins alone, and a site's is that within a sphere whose radius is about 0.4 of its atom's shortest bond.", "r²SCAN can give a metal moments that are too large, or that the real one lacks, and can choose the wrong order."], "caution": "Some of these results are doubtful; see the notes after them.", "structure": {"cell": {"a": 3.712, "c": 12.097}, "sites": [["La", "2c", "1/3", "2/3", 0.25], ["Y", "2a", 0, 0, 0]], "relaxed_in": "r²SCAN", "starting_structure": "a calculated one from the Alexandria database"}, "values": {"magnetic_order": "antiferromagnetic", "kind_of_order_is_decided_in_this_method": true, "net_moment_μB_per_formula_unit": 0.0, "site_moments_μB": {"La": [0.2, -0.2]}, "list_of_orders": [{"order": "the ground state's order (spins opposed in all of the La–La pairs at 6.33 Å)", "energy_meV_per_magnetic_atom": -62}, {"order": "spins opposed in all of the La–Y pairs at 3.67 Å and half of the La–La pairs at 6.33 Å (0.3 μB on only half of the Y)", "energy_meV_per_magnetic_atom": -18.5}, {"order": "no moments", "energy_meV_per_magnetic_atom": 0}]}, "ground_state": {"method": "r²SCAN", "program": "dft", "energy_above_hull_meV_per_atom": null}, "notes_on_the_results": {"notes": ["By their coarse meshes of k-points, the list's energies can be several meV off.", "Spins are parallel out to 3.71 Å, and opposed in half of the La–La pairs at 6.42 Å and in half at 7.42 Å. The spins form alternating (001) layers, 6.0 Å apart.", "This is the lowest state found from eight collinear starts. The list's distances and energies, per La, are from rougher runs with fewer k-points, on the structure relaxed from parallel spins. With the two compared states relaxed and with the full k-points, this state lies 61 meV per La below the state without moments."]}}